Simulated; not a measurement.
{"formula": "Pd4Cu3Au2", "space_group": "C2/m", "property": "relaxed structure and formation energy", "method": {"name": "r²SCAN", "program": "dft", "known_error": "On alloys and other crystals with few anions or none in our tests, it missed measured formation enthalpies by 0.05 eV per atom and volumes by 1.5% on average. Its competing phases and elements may have used any of our builds. Put on one zero, their energies agreed within 0.13 meV per atom in nine of ten, but about one magnetic run in fifty ended in another state."}, "notes": ["A learned potential took the relaxation's first steps, and DFT finished it. No distortion of lower symmetry was looked for, except any that an order of spins or orbitals brings, so the crystal may be unstable against one.", "The values with spin–orbit coupling rest on a further run, with no atom moved. All the others leave it out.", "The hull is built from a list of measured and predicted phases of these elements, in the same method. Most of those were relaxed by a learned potential and then loosely by DFT, which in a few left the potential's cell as it was.", "In our tests the cohesive energies of 22 transition metals missed by 0.4 eV per atom on average, and a compound carries its elements' errors in proportion.", "The states at the Fermi level are averaged over about 0.1 eV.", "A label such as Pd1 counts that element's sites, in the structure's order.", "The formation energy is relative to fcc Pd (ferromagnetic in r²SCAN, unlike the real metal; the moments lower that metal by about 10 meV per Pd atom), fcc Cu and fcc Au.", "Our list of phases has no other structure of this formula, so none was compared."], "values": {"formation_energy_eV_per_atom": -0.106, "energy_above_hull_meV_per_atom": 23, "cohesive_energy_eV_per_atom": 3.99, "band_gap_eV": 0.0, "states_at_fermi_level_per_eV_per_atom": 0.48, "unenhanced_sommerfeld_coefficient_mJ_per_K2_per_mol_of_atoms": 1.12, "density_g_per_cm3": 12.91, "volume_Å3_per_atom": 14.44, "magnetic_order": "none", "formation_energy_with_spin_orbit_eV_per_atom": -0.112, "band_gap_with_spin_orbit_eV": 0.0, "states_at_fermi_level_with_spin_orbit_per_eV_per_atom": 0.48, "dimensions_of_bonding": 3, "is_polar": false, "nearest_neighbours_Å": {"Cu–Cu": 2.57, "Pd–Cu": 2.64, "Cu–Au": 2.68}, "neighbours": {"Pd1": "6 Cu at 2.64 to 2.76 Å, 3 Pd (1 at 2.66 and 2 at 2.79 Å) and 3 Au (2 at 2.73 and 1 at 2.76 Å) [cuboctahedron]", "Pd2": "4 Cu (1 at 2.67 and 3 at 2.75 Å), 4 Au (2 at 2.76 and 2 at 2.77 Å) and 4 Pd (2 at 2.76 and 2 at 2.79 Å) [cuboctahedron]", "Cu1": "8 Pd (2 at 2.74 and 6 at 2.75 Å) and 4 Au at 2.80 Å [cuboctahedron]", "Cu2": "3 Cu (1 at 2.57 and 2 at 2.88 Å), 6 Pd at 2.64 to 2.76 Å and 3 Au (2 at 2.68 and 1 at 2.70 Å) [cuboctahedron]", "Au": "5 Cu (2 at 2.68, 1 at 2.70 and 2 at 2.80 Å) and 7 Pd (2 at 2.73, 3 at 2.76 and 2 at 2.77 Å) [cuboctahedron]"}, "shortest_distances_of_other_pairs_Å": {"Au–Au": 3.93}, "lowest_mixture_of_other_formulas": [{"formula": "PdCu", "space_group": "Pm-3m", "share_of_atoms": 0.444, "formation_energy_eV_per_atom": -0.124, "structure_is_from": "the Materials Project"}, {"formula": "Pd3Cu2Au3", "space_group": "Immm", "share_of_atoms": 0.444, "formation_energy_eV_per_atom": -0.138, "structure_is_from": "OQMD"}, {"formula": "PdAu", "space_group": "I4_1/amd", "share_of_atoms": 0.111, "formation_energy_eV_per_atom": -0.111, "structure_is_from": "our own calculations"}], "energy_above_that_mixture_meV_per_atom": 23}, "structure": {"cell": {"a": 8.652, "b": 3.934, "c": 8.12, "beta": 109.9}, "sites": [["Pd", "4i", 0.0155, 0, 0.3425], ["Pd", "4i", 0.3381, 0, 0.1124], ["Cu", "2a", 0, 0, 0], ["Cu", "4i", 0.3418, 0, 0.4427], ["Au", "4i", 0.3232, 0, 0.7673]], "relaxed_in": "r²SCAN", "before_relaxation": {"source": "a calculated one from the Alexandria database", "space_group": "C2/m", "cell": {"a": 8.742, "b": 4, "c": 8.178, "beta": 109.4}, "sites": [["Pd", "4i", 0.0143, 0, 0.3415], ["Pd", "4i", 0.3378, 0, 0.1124], ["Cu", "2a", 0, 0, 0], ["Cu", "4i", 0.3417, 0, 0.4427], ["Au", "4i", 0.3237, 0, 0.7674]]}}, "notes_on_the_results": {"notes": ["No lower state came from starting with parallel spins."]}, "run_times": {"relaxation_and_ground_state": ["The learned potential PET-MAD, first guess at the structure, which DFT may not use (9 atoms): 10 s on 4 vCPUs (Intel Xeon).", "r²SCAN single point, 4 runs (9 atoms): from 16 s (240 k-points, light settings) to 26 s (240 k-points, spin-polarised, light settings) on 4 vCPUs (AMD EPYC), summing to 80 s.", "r²SCAN single point (9 atoms, 675 k-points): 12 s on 16 vCPUs (AMD EPYC).", "r²SCAN relaxation, 2 runs (9 atoms): 14 s (288 k-points, 6 steps) and 20 s (675 k-points, 5 steps) on 16 vCPUs (AMD EPYC).", "r²SCAN single point with band energies (9 atoms, 400 k-points, bands at 482 k-points): 16 s on 16 vCPUs (AMD EPYC).", "r²SCAN single point with density of states (9 atoms, 144 k-points, 1,152-point k-mesh for the density of states): 14 s on 16 vCPUs (AMD EPYC).", "r²SCAN+SOC single point with density of states (9 atoms, 144 k-points, 1,152-point k-mesh for the density of states): 41 s on 16 vCPUs (AMD EPYC).", "Together these used 37 vCPU-minutes."]}}